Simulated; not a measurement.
{"formula": "LaPt3P", "space_group": "P4mm", "property": "band gap", "method": {"name": "HSE06, without phonons or spin–orbit coupling", "program": "dft", "known_error": "In our tests HSE06 closed several narrow gaps, of up to 0.3 eV, and an optical one of 0.75 eV. A zero can also be false where the real crystal has a lower symmetry."}, "structure": {"cell": {"a": 4.091, "c": 5.487}, "sites": [["La", "1a", 0, 0, 0], ["Pt", "1b", 0.5, 0.5, 0.1528], ["Pt", "2c", 0.5, 0, 0.5107], ["P", "1b", 0.5, 0.5, 0.7352]], "relaxed_in": "r²SCAN", "starting_structure": "a guess, made by putting other elements into another crystal's structure, and relaxing or resizing it with learned potentials"}, "values": {"band_gap_eV": 0.0, "band_gap_with_spin_orbit_eV": null}, "measured": ["Measured on LaPt3P (antiperovskite-based tetragonal, P4/nmm): band gap 0 eV (a metal, no gap)."], "ground_state": {"method": "r²SCAN", "program": "dft", "energy_above_hull_meV_per_atom": 15, "band_gap_eV": 0.0, "band_gap_with_spin_orbit_eV": 0.0, "magnetic_order": "none"}, "notes_on_the_results": {"notes": ["HSE06 with spin–orbit coupling wasn't run, since so plain a metal would have no gap with it either.", "The remaining notes are on the crystal's structure and ground state.", "The crystal lies 15 meV per atom above another structure of this formula, one from our own calculations in space group P4/nmm."]}, "run_times": {"this_property": ["HSE06 single point with band energies (5 atoms, 245 k-points, bands at 12 k-points): 20 s on 16 vCPUs (AMD EPYC)."]}}